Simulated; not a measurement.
{"formula": "Li4Ho3SbSe8", "space_group": "R-3m", "property": "effective masses", "method": {"name": "r²SCAN without spin–orbit coupling or phonons, as the bare bands' conductivity masses, averaged over each edge's carriers at 300 K", "program": "Our DFT code and BoltzTraP2 26.3.1", "known_error": "We have no test with 4f electrons in the core, and in our tests against HSE06 with spin–orbit coupling, r²SCAN's mean masses were 8% off for the electrons of 12 semiconductors and 13% off for the holes of nine, which were mostly too light."}, "notes": ["A carrier's mass is the harmonic mean over directions.", "The distance to the next band is the least at one k-point, among the states within 0.1 eV of the edge.", "Spin–orbit coupling on its heavy atoms can change the masses markedly.", "Real 4f levels, which are left out, can lie within the gap, and then take the place of a band edge.", "The calculated cell is nearly 4 copies of a smaller one. That folds the bands, so the next band can be the same one, brought from another wavevector.", "The remaining notes are on the crystal's structure and ground state.", "Ho is calculated as trivalent, with its 4f electrons held in the core, so their moment and levels are left out. Its PAW file is pslibrary's, regenerated with an added f projector that was set by agreement with VASP.", "The gap in r²SCAN is typically 20 to 30% too narrow, by our tests.", "The ground state's values with spin–orbit coupling are our DFT code's without it, plus the changes that VASP finds in r²SCAN, since our DFT code can't add it with our PAW files that hold 4f electrons in the core."], "values": {"electron_mass_mₑ": 0.56, "electron_masses_by_direction_mₑ": {"in the ab plane": 0.5, "along c": 0.74}, "electron_density_of_states_mass_mₑ": 1.2, "effective_density_of_conduction_states_at_300_K_per_cm3": 3.2e+19, "distance_to_the_next_conduction_band_eV": 0.0, "hole_mass_mₑ": 0.59, "hole_masses_by_direction_mₑ": {"in the ab plane": 0.5, "along c": 0.94}, "hole_density_of_states_mass_mₑ": 1.9, "effective_density_of_valence_states_at_300_K_per_cm3": 6.4e+19, "distance_to_the_next_valence_band_eV": 0.92}, "structure": {"cell": {"a": 8.094, "c": 19.446}, "sites": [["Li", "3a", 0, 0, 0], ["Li", "9e", 0.5, 0, 0], ["Ho", "9d", 0.5, 0, 0.5], ["Sb", "3b", 0, 0, 0.5], ["Se", "6c", 0, 0, 0.2499], ["Se", "18h", 0.166, 0.834, 0.0828]], "relaxed_in": "r²SCAN", "starting_structure": "a calculated one from the Alexandria database"}, "ground_state": {"method": "r²SCAN", "program": "our DFT code", "energy_above_hull_meV_per_atom": 7, "magnetic_order_without_4f_moments": "none"}, "notes_on_the_results": {"notes": ["Two bands meet at the conduction bottom, to within 5 meV."]}, "run_times": {"this_property": ["Our DFT code, r²SCAN single point with band energies (16 atoms, 3×3×3 k-mesh, bands at 26 k-points): 24 s on 4 vCPUs (Intel Xeon).", "Our DFT code, r²SCAN single point with band energies, 5 runs (16 atoms, 3×3×3 k-mesh): from 8 s (bands at 93 k-points) to 37 s (bands at 320 k-points) on 16 vCPUs, summing to 1.9 min.", "BoltzTraP2, band interpolation and Boltzmann transport (16 atoms, 5 bands, 505 irreducible k-points): 24 s on 4 vCPUs (Intel Xeon).", "Together these used 34 vCPU-minutes."]}}